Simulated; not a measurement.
{"formula": "C16H14N2O6S2", "space_group": "P2_1/c", "property": "electric field gradients and quadrupole couplings", "method": {"name": "r²SCAN+rVV10", "program": "dft", "known_error": "In our tests on 74 crystals, 83 quadrupole couplings of various elements lay typically 10% from the measured ones, and within 25% four times in five, though small ones can be far off."}, "notes": ["The gradients are for atoms at rest. Vzz is the tensor's principal value of largest size. A coupling is the size of eQVzz/h, for the isotope's tabulated quadrupole moment Q (Stone, IAEA, INDC(NDS)-0833, 2021). A site's number counts its element's sites in the structure's order.", "Our tests had no ²H, and no ¹⁴N in a molecule. Where water or a CH₃, NH₃ or NH₄ group turns, a measured coupling is an average, and can be far smaller.", "The remaining notes are on the crystal's structure and ground state.", "In a crystal of molecules, the gap in r²SCAN+rVV10 was typically 35 to 45% narrower than by G₀W₀ in our tests."], "values": {"sites": {"C1": {"Vzz_1e21_V_per_m2": 3.4, "asymmetry": 0.58}, "C2": {"Vzz_1e21_V_per_m2": 3.04, "asymmetry": 0.1}, "C3": {"Vzz_1e21_V_per_m2": 3.32, "asymmetry": 0.78}, "C4": {"Vzz_1e21_V_per_m2": 3.74, "asymmetry": 0.05}, "C5": {"Vzz_1e21_V_per_m2": 3.3, "asymmetry": 0.26}, "C6": {"Vzz_1e21_V_per_m2": 3.18, "asymmetry": 0.09}, "C7": {"Vzz_1e21_V_per_m2": -2.23, "asymmetry": 0.24}, "C8": {"Vzz_1e21_V_per_m2": 3.17, "asymmetry": 0.25}, "H1": {"Vzz_1e21_V_per_m2": 2.83, "asymmetry": 0.06, "isotope": "2H", "quadrupole_coupling_size_MHz": 0.196, "highest_NQR_line_MHz": 0.15}, "H2": {"Vzz_1e21_V_per_m2": 2.76, "asymmetry": 0.06, "isotope": "2H", "quadrupole_coupling_size_MHz": 0.191, "highest_NQR_line_MHz": 0.146}, "H3": {"Vzz_1e21_V_per_m2": 2.84, "asymmetry": 0.06, "isotope": "2H", "quadrupole_coupling_size_MHz": 0.196, "highest_NQR_line_MHz": 0.15}, "H4": {"Vzz_1e21_V_per_m2": 2.88, "asymmetry": 0.06, "isotope": "2H", "quadrupole_coupling_size_MHz": 0.199, "highest_NQR_line_MHz": 0.152}, "H5": {"Vzz_1e21_V_per_m2": 2.83, "asymmetry": 0.05, "isotope": "2H", "quadrupole_coupling_size_MHz": 0.195, "highest_NQR_line_MHz": 0.149}, "H6": {"Vzz_1e21_V_per_m2": 3.27, "asymmetry": 0.21, "isotope": "2H", "quadrupole_coupling_size_MHz": 0.226, "highest_NQR_line_MHz": 0.182}, "H7": {"Vzz_1e21_V_per_m2": 2.82, "asymmetry": 0.06, "isotope": "2H", "quadrupole_coupling_size_MHz": 0.195, "highest_NQR_line_MHz": 0.149}, "O1": {"Vzz_1e21_V_per_m2": -15.7, "asymmetry": 0.05, "isotope": "17O", "quadrupole_coupling_size_MHz": 9.71, "highest_NQR_line_MHz": 2.91}, "O2": {"Vzz_1e21_V_per_m2": 11.7, "asymmetry": 0.21, "isotope": "17O", "quadrupole_coupling_size_MHz": 7.23, "highest_NQR_line_MHz": 2.15}, "O3": {"Vzz_1e21_V_per_m2": 11.9, "asymmetry": 0.09, "isotope": "17O", "quadrupole_coupling_size_MHz": 7.38, "highest_NQR_line_MHz": 2.21}, "N": {"Vzz_1e21_V_per_m2": -8.07, "asymmetry": 0.41, "Vzz_axis": "at 84° to the line to its nearest atom, an H", "isotope": "14N", "quadrupole_coupling_size_MHz": 3.99, "highest_NQR_line_MHz": 3.39}, "S": {"Vzz_1e21_V_per_m2": 6.29, "asymmetry": 0.16, "isotope": "33S", "quadrupole_coupling_size_MHz": 10.6, "highest_NQR_line_MHz": 5.3}}}, "structure": {"cell": {"a": 8.403, "b": 5.023, "c": 19.364, "beta": 100.72}, "sites": [["C", "4e", 0.0766, 0.0089, 0.4956], ["C", "4e", 0.1325, 0.5366, 0.2189], ["C", "4e", 0.1453, 0.6995, 0.9558], ["C", "4e", 0.1772, 0.7547, 0.6793], ["C", "4e", 0.2039, 0.5103, 0.2892], ["C", "4e", 0.2938, 0.5713, 0.7095], ["C", "4e", 0.321, 0.6945, 0.3186], ["C", "4e", 0.3673, 0.5954, 0.7796], ["H", "4e", 0.0428, 0.1079, 0.6951], ["H", "4e", 0.1522, 0.1749, 0.5173], ["H", "4e", 0.1201, 0.7311, 0.6247], ["H", "4e", 0.1706, 0.1495, 0.8211], ["H", "4e", 0.3261, 0.0916, 0.1783], ["H", "4e", 0.3557, 0.4736, 0.9682], ["H", "4e", 0.4592, 0.0443, 0.3039], ["O", "4e", 0.0705, 0.6084, 0.4282], ["O", "4e", 0.4024, 0.1123, 0.927], ["O", "4e", 0.431, 0.2074, 0.5817], ["N", "4e", 0.3056, 0.6531, 0.9522], ["S", "4e", 0.4145, 0.6607, 0.4071]], "relaxed_in": "r²SCAN+rVV10", "starting_structure": "a measured one from the Crystallography Open Database"}, "ground_state": {"method": "r²SCAN+rVV10", "program": "dft", "energy_above_hull_meV_per_atom": 266, "magnetic_order": "none"}, "notes_on_the_results": {"notes": ["By Löwdin's projections, N's p orbital along the axis of Vzz holds 1.66 electrons, and the two across it 1.27 each on average. These counts move charge from anions to cations, so they compare only between sites with like neighbours, and to about 0.03 electron. In our tests such counts followed large changes of a gradient, but not always those of about 10%.", "The remaining notes are on the crystal's structure and ground state.", "Its volume ends 6% smaller than in the measured structure from which it began. The calculation leaves out thermal and zero-point expansion."]}, "run_times": {"this_property": ["r²SCAN+rVV10 single point with electric field gradients (80 atoms, 60 k-points): 19 s on 16 vCPUs (AMD EPYC).", "r²SCAN+rVV10 single point (80 atoms, 60 k-points): 52 s on 16 vCPUs (Intel Xeon).", "Together these used 19 vCPU-minutes."]}}